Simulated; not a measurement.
{"formula": "La6Au5In", "space_group": "Immm", "property": "electric field gradients and quadrupole couplings", "method": {"name": "r²SCAN", "program": "dft", "known_error": "These runs use's own PAW data, which differ from the ground state's."}, "notes": ["The gradients are for atoms at rest. Vzz is the tensor's principal value of largest size. A coupling is the size of eQVzz/h, for the isotope's tabulated quadrupole moment Q (Stone, IAEA, INDC(NDS)-0833, 2021). A site's number counts its element's sites in the structure's order.", "Spin–orbit coupling is left out, which can move the gradients at and beside Au and In. In our tests it moved some heavy elements' by next to nothing, and Bi's in Bi₂Se₃ by over half."], "caution": "Some of these results are doubtful; see the notes after them.", "structure": {"cell": {"a": 5.31, "b": 7.671, "c": 16.168}, "sites": [["La", "4g", 0, 0.2335, 0], ["La", "8l", 0, 0.2536, 0.328], ["Au", "2b", 0, 0.5, 0.5], ["Au", "4i", 0, 0, 0.1693], ["Au", "4j", 0.5, 0, 0.3518], ["In", "2c", 0.5, 0.5, 0]], "relaxed_in": "r²SCAN", "starting_structure": "a calculated one from the Alexandria database"}, "values": {"sites": {"La1": {"Vzz_1e21_V_per_m2": 2.21, "asymmetry": 0.12, "isotope": "139La", "quadrupole_coupling_size_MHz": 11.0, "highest_NQR_line_MHz": 2.35}, "La2": {"Vzz_1e21_V_per_m2": -1.61, "asymmetry": 0.09, "isotope": "139La", "quadrupole_coupling_size_MHz": 8.03, "highest_NQR_line_MHz": 1.72}, "Au1": {"Vzz_1e21_V_per_m2": 8.56, "asymmetry": 0.85, "Vzz_axis": "along a", "isotope": "197Au", "quadrupole_coupling_size_MHz": 113, "highest_NQR_line_MHz": 63.0}, "Au2": {"Vzz_1e21_V_per_m2": -3.03, "asymmetry": 0.87, "Vzz_axis": "along a", "isotope": "197Au", "quadrupole_coupling_size_MHz": 40.0, "highest_NQR_line_MHz": 22.4}, "Au3": {"Vzz_1e21_V_per_m2": -5.24, "asymmetry": 0.8, "Vzz_axis": "along a", "isotope": "197Au", "quadrupole_coupling_size_MHz": 69.2, "highest_NQR_line_MHz": 38.2}, "In": {"Vzz_1e21_V_per_m2": 5.69, "asymmetry": 0.65, "isotope": "115In", "quadrupole_coupling_size_MHz": 106, "highest_NQR_line_MHz": 17.1}}}, "ground_state": {"method": "r²SCAN", "program": "dft", "energy_above_hull_meV_per_atom": 65, "magnetic_order": "none"}, "notes_on_the_results": {"notes": ["At Au2, a coarser mesh of k-points changes the gradient by 8%.", "By Löwdin's projections in the DFT code, Au1's d orbitals hold 9.60 electrons, and dxy + dx²−y² − (dxz + dyz)/2 − dz² is +0.02, with z along the axis of Vzz; Au2's d orbitals hold 9.59 electrons, and dxy + dx²−y² − (dxz + dyz)/2 − dz² is 0.00, with z along the axis of Vzz; Au3's d orbitals hold 9.60 electrons, and dxy + dx²−y² − (dxz + dyz)/2 − dz² is −0.01, with z along the axis of Vzz. These counts move charge from anions to cations, so they compare only between sites with like neighbours, and to about 0.03 electron. A positive imbalance makes Vzz more positive, but uneven p orbitals, which aren't counted, often outweigh it.", "The gradient at Au1, Au2 and Au3 is less sure than the known error says. Those of linear gold(I) were 11 to 38% too small, and those of square-planar gold(III) up to 1.9 mm/s off, most of all where the measured one is near zero.", "At La1, La2 and In, a coarser mesh of k-points may change the gradient by up to a quarter, or by 0.04 × 10²¹ V/m² where it is small.", "Where the asymmetry is near 1, Vzz's sign and axis say little."]}, "run_times": {"this_property": ["r²SCAN single point with electric field gradients (12 atoms, 560 k-points): 3.0 min on 4 vCPUs (Intel Xeon).", "r²SCAN single point with electric field gradients on a coarser k-mesh as a check (12 atoms, 320 k-points): 79 s on 4 vCPUs (Intel Xeon).", "r²SCAN single point (12 atoms, 320 k-points): 21 s on 16 vCPUs (AMD EPYC).", "Together these used 23 vCPU-minutes."]}}